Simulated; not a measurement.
{"material": "amorphous Hf₅₀La₃₉Si₁₁ oxynitride with 47% N", "nominal_atomic_percent": {"Hf": 20.31, "La": 15.84, "N": 27.91, "O": 31.47, "Si": 4.47}, "how_its_cells_were_made": "The learned potential PET-MAD-S 1.6 cooled 6 melts of about 100 atoms (starting temperature 4400 to 4500 K) at 96 to 99 K/ps, with its pressure corrected to DFT's, to 45% of their starting temperature, and then to 300 K in a few ps. VASP, in r²SCAN+rVV10 without spin, then relaxed each glass's atoms and volume at 0 K. Springs kept the hot anions from pairing. So fast a quench leaves more disorder than a real glass has, and the composition may really crystallise or unmix.", "cell": "Number 4 of 6. One cell's values scatter about the glass's.", "atoms_in_the_cell": {"Hf": 20, "La": 16, "N": 28, "O": 32, "Si": 5}, "structure": {"method": "A learned potential's quench, last relaxed in r²SCAN+rVV10 by our DFT code.", "cubic_cell_side_angstrom": 11.413, "positions_angstrom": {"Hf": [[10.13, 1.36, 2.22], [10.88, 9.5, 11.29], [1.42, 10.67, 9.12], [0.57, 6.34, 3.44], [3.15, 5.12, 8.08], [5.55, 0.29, 5.84], [0.39, 6.26, 10.42], [4.04, 9.27, 1.39], [8.57, 9.17, 5.16], [7.61, 1.97, 11.0], [5.71, 4.18, 9.97], [0.79, 7.15, 6.47], [9.4, 4.85, 8.75], [10.63, 11.01, 6.99], [9.36, 5.81, 5.2], [8.32, 2.23, 7.83], [9.72, 8.0, 8.21], [1.07, 3.07, 3.05], [0.33, 9.65, 3.39], [2.47, 1.95, 8.08]], "La": [[3.18, 5.71, 1.12], [11.04, 2.11, 10.36], [9.63, 4.65, 1.28], [3.7, 8.11, 9.1], [5.12, 1.17, 2.12], [7.8, 10.28, 1.65], [1.76, 0.38, 1.03], [2.19, 0.51, 4.94], [7.93, 2.88, 4.38], [6.39, 6.63, 2.99], [3.73, 3.84, 4.56], [6.94, 7.44, 10.59], [11.3, 3.27, 6.3], [3.64, 8.36, 4.63], [4.74, 0.32, 9.9], [6.44, 6.14, 6.82]], "N": [[8.48, 9.77, 8.06], [8.16, 8.45, 3.36], [1.43, 9.52, 10.84], [10.57, 8.82, 1.95], [0.05, 5.6, 5.31], [8.96, 7.5, 6.25], [10.56, 4.71, 10.46], [1.69, 3.74, 7.94], [4.46, 2.79, 8.91], [1.11, 8.06, 4.52], [6.85, 9.98, 5.83], [10.34, 3.09, 3.41], [9.23, 2.34, 0.62], [7.59, 3.66, 9.41], [10.65, 10.78, 9.26], [4.02, 7.46, 2.35], [5.74, 2.85, 0.25], [5.88, 5.55, 0.29], [2.69, 6.84, 7.06], [8.31, 0.89, 9.4], [4.71, 4.39, 6.68], [2.0, 1.02, 9.91], [1.69, 2.7, 4.95], [8.91, 4.29, 6.64], [3.97, 1.59, 6.54], [1.98, 4.88, 3.03], [0.97, 0.53, 7.17], [9.93, 6.28, 3.13]], "O": [[6.64, 0.34, 0.29], [10.74, 11.37, 0.71], [8.28, 6.59, 8.85], [8.39, 7.2, 1.08], [10.48, 7.81, 10.18], [6.52, 2.24, 6.83], [10.97, 6.26, 8.11], [7.44, 5.26, 4.6], [4.93, 8.71, 11.05], [8.45, 0.65, 2.99], [3.92, 11.25, 0.59], [2.4, 6.02, 9.95], [2.92, 1.79, 2.72], [8.62, 9.81, 10.79], [0.33, 0.32, 3.22], [10.41, 10.12, 5.08], [5.96, 11.09, 7.95], [5.93, 1.56, 4.29], [0.0, 8.9, 7.38], [0.68, 6.28, 0.97], [2.27, 9.89, 2.62], [5.06, 5.9, 9.01], [3.3, 10.24, 8.55], [5.56, 10.0, 2.36], [4.86, 4.27, 2.46], [4.13, 10.64, 5.01], [10.16, 2.91, 8.44], [9.4, 1.14, 6.49], [6.06, 8.42, 8.13], [5.35, 6.98, 5.0], [0.55, 2.44, 1.17], [7.4, 4.09, 2.16]], "Si": [[6.02, 4.18, 1.29], [4.98, 2.81, 7.24], [8.94, 10.73, 9.44], [6.81, 9.75, 7.52], [9.34, 7.68, 2.38]]}}, "density": {"method": "The volume that VASP's r²SCAN+rVV10 gave after the learned potential's quench.", "known_error": "It was 4% from the measured density (root mean square) in 45 oxide glasses and dense films.", "g_per_cm3": 7.64}, "thermal_conductivity": {"method": "Calculated by the harmonic theory of Allen and Feldman, in r²SCAN+rVV10 without spin, by our plane-wave PAW DFT code. That relaxed the cell's atoms again at its volume, to 0.003 eV/Å, and found its force constants by perturbation theory, at 500 eV and Γ. They were interpolated to 4×4×4 wavevectors, with the long-ranged forces of the Born charges. A mode's diffusivity sums its couplings to the others by the heat flux, and we gave that sum's delta function a Gaussian's standard deviation of 0.99 meV, which is four spacings of the lower half of the modes. The modes have Bose–Einstein statistics, and the structure is frozen at every temperature. Anharmonicity, the long free paths of sound waves, any electrons' heat and a film's interfaces are left out.", "known_error": "It usually reads low, and it failed its check on films. For about 55 bulk oxide glasses at room temperature, it gave a median 0.8 of the measured value, and 0.65 to 1.1 for eight in ten. About a quarter of those were measured as diffusivities, which we multiplied by our own heat capacities. For 19 oxide and nitride films the median was 0.8 too, but that range was 0.5 to 1.6, and it predicted the changes between one laboratory's films no better than assuming none. In–Zn and In–Ga–Zn oxides read 0.45 to 0.75, and no oxide of Hf or Zr could be checked. Other temperatures are nearly unchecked, and the cold values can be much lower still, as Si₃N₄'s was at 100 K.", "at_300_k_w_per_m_k": 0.698, "along_x_y_and_z_at_300_k_w_per_m_k": [0.696, 0.705, 0.692], "by_temperature_w_per_m_k": {"100 K": 0.383, "150 K": 0.503, "200 K": 0.59, "250 K": 0.653, "300 K": 0.698, "400 K": 0.754, "500 K": 0.785, "600 K": 0.804}}, "dielectric_response": {"method": "Perturbation theory in r²SCAN+rVV10 by our DFT code, on a shifted 2×2×2 mesh, with the ions' part from the harmonic modes at Γ. One soft mode can dominate that part in a cell.", "known_error": "These weren't themselves checked against measurements. In 356 oxide cells both constants were a median 2% above those of a method in VASP, whose static constant erred by about 25% against measured oxides. That one was 1.6 to 1.8 times too high for five of nine films with much La or Zr, and only 0.4 to 0.6 of the four highest measured constants, those of Nb₂O₅, SrTa₂O₆, LaLuO₃ and a bismuth borate.", "electronic_dielectric_constant": 5.26, "static_dielectric_constant": 22.7, "mean_born_charges_e": {"Hf": 4.46, "La": 4.21, "N": -3.1, "O": -2.67, "Si": 3.15}}, "run_times": ["r²SCAN+rVV10 relaxation, perturbation theory with a field and Allen–Feldman sums in our DFT code (101 atoms): 823 s on 16 vCPUs (AMD EPYC)."]}